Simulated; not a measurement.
{"formula": "CuSeO3", "space_group": "P2_1/m", "property": "relaxed structure and formation energy", "method": {"name": "r²SCAN+rVV10", "program": "dft", "known_error": "On layered crystals in our tests, it missed measured formation enthalpies by 0.08 eV per atom and volumes by 1.9% on average. Its competing phases and elements may have used any of our builds. Put on one zero, their energies agreed within 0.13 meV per atom in nine of ten, but about one magnetic run in fifty ended in another state."}, "notes": ["A learned potential took the relaxation's first steps, and DFT finished it. No distortion of lower symmetry was looked for, except any that an order of spins or orbitals brings, so the crystal may be unstable against one.", "The hull is built from a list of measured and predicted phases of these elements, in the same method. Most of those were relaxed by a learned potential and then loosely by DFT, which in a few left the potential's cell as it was.", "In our tests the cohesive energies of 22 transition metals missed by 0.4 eV per atom on average, and a compound carries its elements' errors in proportion.", "A label such as O1 counts that element's sites, in the structure's order.", "The formation energy is relative to fcc Cu, trigonal Se and O₂ molecules.", "r²SCAN binds monovalent Cu in oxides too weakly against divalent Cu and the metal, by about 0.1 eV for each Cu atom in our test against measurement. So it makes Cu₂O unstable against CuO and Cu, though the real one is stable.", "Its gap is called direct or indirect in the zone of the magnetic cell, which is twice as large as the crystal's primitive cell and folds its bands.", "Without a U, the gap in r²SCAN+rVV10 of a compound with moments on an open d shell can be several times too narrow.", "r²SCAN+rVV10 can choose the wrong magnetic order, or give one to a crystal that really has none."], "structure": {"cell": {"a": 3.61, "b": 6.037, "c": 6.419, "beta": 101.24}, "sites": [["Cu", "2a", 0, 0, 0], ["Se", "2e", 0.4074, 0.25, 0.6776], ["O", "2e", 0.3125, 0.25, 0.9426], ["O", "4f", 0.2999, 0.5274, 0.2816]], "relaxed_in": "r²SCAN+rVV10", "before_relaxation": {"source": "a calculated one from the Alexandria database", "space_group": "P2_1/m", "cell": {"a": 3.737, "b": 6.363, "c": 6.436, "beta": 98.35}, "sites": [["Cu", "2a", 0, 0, 0], ["Se", "2e", 0.4293, 0.25, 0.6851], ["O", "2e", 0.2956, 0.25, 0.947], ["O", "4f", 0.2904, 0.5346, 0.2756]]}}, "values": {"formation_energy_eV_per_atom": -0.798, "energy_above_hull_meV_per_atom": 34, "cohesive_energy_eV_per_atom": 3.87, "band_gap_eV": 1.21, "gap_is_direct": false, "least_direct_gap_eV": 1.4, "density_g_per_cm3": 4.61, "volume_Å3_per_atom": 13.72, "magnetic_order": "antiferromagnetic", "kind_of_order_is_decided_in_this_method": true, "net_moment_μB_per_formula_unit": 0.0, "dimensions_of_bonding": 2, "is_polar": false, "nearest_neighbours_Å": {"Se–O": 1.7, "Cu–O": 1.92}, "neighbours": {"Cu": "4 O (2 at 1.92 and 2 at 1.96 Å) [CuO₄ square]", "Se": "3 O (2 at 1.70 and 1 at 1.80 Å) [SeO₃ trigonal pyramid]", "O1": "1 Se at 1.80 Å and 2 Cu at 1.96 Å", "O2": "1 Se at 1.70 Å and 1 Cu at 1.92 Å (Se–O–Cu 116°)"}, "shortest_distances_of_other_pairs_Å": {"Cu–Cu": 3.02}, "lowest_mixture_of_other_formulas": [{"formula": "CuSe2O5", "space_group": "C2/c", "share_of_atoms": 0.533, "formation_energy_eV_per_atom": -0.814, "structure_is_from": "the Materials Project"}, {"formula": "Cu2O(SeO3)", "space_group": "P2_1/c", "share_of_atoms": 0.467, "formation_energy_eV_per_atom": -0.824, "structure_is_from": "the Materials Project"}], "energy_above_that_mixture_meV_per_atom": 20}, "measured": ["Measured on CuSeO3 (phase not stated): band gap 3.9 eV.", "Measured on CuSeO3 (phase not stated): formation enthalpy -386.9 kJ/mol (single crystal, 298.15 K, solution calorimetry).", "Measured on CuSeO3 (orthorhombic, Pbca): formation enthalpy -431.5 kJ/mol (298 K).", "Measured on CuSeO3 (Pnma): saturation moment per atom 0.14 μB (powder, magnetometry).", "Measured on CuSeO3 (Pnma): saturation moment per atom 0.16 μB (powder, SQUID magnetometry in 1 T).", "Measured on CuSeO3 (P-1): volume 13.20 Å³/atom (diffraction)."], "notes_on_the_results": {"notes": ["Through its 4 O, Cu shares corners with 2 Cu (Cu–O–Cu 101°) and 4 Se. Through its 3 O, Se shares corners with 4 Cu.", "The strongest bonds, judged by their lengths, form layers, and the shortest contact between those is O–O at 2.91 Å.", "The crystal lies 34 meV per atom above another structure of this formula, one from the Materials Project in space group Pbca. That structure has a formation energy of −0.832 eV per atom and 12.5 Å³ per atom, and is listed with 40 atoms in its primitive cell. On its own mesh of k-points, that structure's gap is 1.3 eV in r²SCAN+rVV10 (a full calculation may find another magnetic order, and a gap that differs by about 1 eV). The Materials Project or the COD lists a sample in that space group."]}, "run_times": {"relaxation_and_ground_state": ["The learned potential PET-MAD, first guess at the structure, which DFT may not use (10 atoms): 14 s on 4 vCPUs (Intel Xeon).", "r²SCAN+rVV10 single point, 8 runs (10 atoms): from 7 s (72 k-points, light settings) to 12 s (72 k-points, spin-polarised, light settings) on 4 vCPUs (AMD EPYC), summing to 80 s.", "r²SCAN+rVV10 single point, 10 runs (20 atoms, 36 k-points, spin-polarised, light settings): 5 to 9 s each on 16 vCPUs, summing to 67 s.", "r²SCAN+rVV10 relaxation, 4 runs (spin-polarised): from 11 s (10 atoms, 264 k-points, 2 steps) to 22 s (20 atoms, 150 k-points, 5 steps) on 16 vCPUs (AMD EPYC), summing to 59 s.", "r²SCAN+rVV10 single point with band energies, 2 runs (20 atoms, 150 k-points, spin-polarised): 15 s (bands at 35 k-points) and 20 s (bands at 92 k-points) on 16 vCPUs (AMD EPYC).", "Together these used 49 vCPU-minutes."]}}